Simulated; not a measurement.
{"series": "added HF (1/4 for each (1×1) cell), on bare (100) faces of the class: group IV", "what_changes": "the material, and with it the slab's cell and thickness", "about": "These values are gathered from the members' own records, and the series may have further members that aren't given here. A pair of members is compared in the methods that have both. The methods disagree on it if two put it in opposite orders, each by more than any stated margin, and it's otherwise too close to tell if one is within that margin. Signs are counted likewise. A percentage is null where the mean size is within the margin. Agreement between methods doesn't show that they're right.", "quantities": [{"quantity": "the mean energy of HF(g) → HF(surface, split or whole), in eV", "methods_and_checks": ["r²SCAN+rVV10, on the lowest structures that a search on learned potentials and DFT's relaxations found. A mean or a change counts from the starting surface. RPBE, rev-vdW-DF2 and HSE06 are single points on the r²SCAN+rVV10 structures and lattice, and of those only rev-vdW-DF2 has dispersion. The cell keeps the untreated lattice, so a modified layer can be strained. Energies have no zero-point, thermal or spin–orbit terms, and none is a barrier. Against measurements, r²SCAN+rVV10 overbound atoms on metals by a mean 12% of their bonds (28% for halogens), where RPBE erred by 5%, and its shifts of levels were off by 38%. Both missed our marks. No binding energy was checked on a semiconductor."], "members": [{"member": "bare Ge(100), with buckled dimers (p(2×2)), at 1.6 per nm²", "note": "The added atoms lie on the surface, and break none of its back bonds. Still whole: 0 of the 2 HF.", "r²SCAN+rVV10": -1.67, "RPBE": -1.06, "rev-vdW-DF2": -1.27, "HSE06": -1.46}, {"member": "bare Si(100), with buckled dimers (p(2×2)), at 1.7 per nm²", "note": "The added atoms lie on the surface, and break none of its back bonds. Still whole: 0 of the 2 HF.", "r²SCAN+rVV10": -3.14, "RPBE": -2.56, "rev-vdW-DF2": -2.84, "HSE06": -2.97}, {"member": "bare Si₀.₅Ge₀.₅(100), with buckled dimers (p(2×2)), at 1.6 per nm²", "note": "The added atoms lie on the surface, and break none of its back bonds. Still whole: 0 of the 2 HF.", "r²SCAN+rVV10": -2.69, "RPBE": -2.08, "rev-vdW-DF2": -2.36, "HSE06": -2.48}, {"member": "bare diamond(100), with symmetric dimers (2×1), at 4.0 per nm²", "note": "The added atoms lie on the surface, and break none of its back bonds. Still whole: 0 of the 4 HF.", "r²SCAN+rVV10": -3.3, "RPBE": -2.73, "rev-vdW-DF2": -3.08, "HSE06": -3.21}], "agreement": {"margin": 0.03, "all methods": {"on_each_member's_sign": {"agree": 4, "disagree": 0}, "on_each_pair's_order": {"agree": 6, "disagree": 0}}, "RPBE against r²SCAN+rVV10": {"on_each_member's_sign": {"agree": 4, "disagree": 0}, "on_each_pair's_order": {"agree": 6, "disagree": 0}, "mean_difference": 0.592, "mean_absolute_difference_as_percent_of_the_mean_size": 21.9, "mean_absolute_difference_in_changes_between_members_as_percent_of_their_mean_size": 2.8}, "rev-vdW-DF2 against r²SCAN+rVV10": {"on_each_member's_sign": {"agree": 4, "disagree": 0}, "on_each_pair's_order": {"agree": 6, "disagree": 0}, "mean_difference": 0.312, "mean_absolute_difference_as_percent_of_the_mean_size": 11.6, "mean_absolute_difference_in_changes_between_members_as_percent_of_their_mean_size": 10.7}, "HSE06 against r²SCAN+rVV10": {"on_each_member's_sign": {"agree": 4, "disagree": 0}, "on_each_pair's_order": {"agree": 6, "disagree": 0}, "mean_difference": 0.17, "mean_absolute_difference_as_percent_of_the_mean_size": 6.3, "mean_absolute_difference_in_changes_between_members_as_percent_of_their_mean_size": 7.5}}}, {"quantity": "the rise of the vacuum level over the slab's inside, in eV", "methods_and_checks": ["r²SCAN+rVV10, on the lowest structures that a search on learned potentials and DFT's relaxations found. A mean or a change counts from the starting surface. RPBE, rev-vdW-DF2 and HSE06 are single points on the r²SCAN+rVV10 structures and lattice, and of those only rev-vdW-DF2 has dispersion. The cell keeps the untreated lattice, so a modified layer can be strained. Energies have no zero-point, thermal or spin–orbit terms, and none is a barrier. Against measurements, r²SCAN+rVV10 overbound atoms on metals by a mean 12% of their bonds (28% for halogens), where RPBE erred by 5%, and its shifts of levels were off by 38%. Both missed our marks. No binding energy was checked on a semiconductor."], "members": [{"member": "bare Ge(100), with buckled dimers (p(2×2)), at 1.6 per nm²", "r²SCAN+rVV10": 0.53, "RPBE": 0.56, "rev-vdW-DF2": 0.58, "HSE06": 0.59}, {"member": "bare Si(100), with buckled dimers (p(2×2)), at 1.7 per nm²", "r²SCAN+rVV10": 0.19, "RPBE": 0.22, "rev-vdW-DF2": 0.23, "HSE06": 0.23}, {"member": "bare Si₀.₅Ge₀.₅(100), with buckled dimers (p(2×2)), at 1.6 per nm²", "r²SCAN+rVV10": 0.34, "RPBE": 0.36, "rev-vdW-DF2": 0.38, "HSE06": 0.37}, {"member": "bare diamond(100), with symmetric dimers (2×1), at 4.0 per nm²", "r²SCAN+rVV10": -0.17, "RPBE": -0.26, "rev-vdW-DF2": -0.28, "HSE06": -0.17}], "agreement": {"margin": 0.03, "all methods": {"on_each_member's_sign": {"agree": 4, "disagree": 0}, "on_each_pair's_order": {"agree": 6, "disagree": 0}}, "RPBE against r²SCAN+rVV10": {"on_each_member's_sign": {"agree": 4, "disagree": 0}, "on_each_pair's_order": {"agree": 6, "disagree": 0}, "mean_difference": -0.0025, "mean_absolute_difference_as_percent_of_the_mean_size": 13.8, "mean_absolute_difference_in_changes_between_members_as_percent_of_their_mean_size": 16.4}, "rev-vdW-DF2 against r²SCAN+rVV10": {"on_each_member's_sign": {"agree": 4, "disagree": 0}, "on_each_pair's_order": {"agree": 6, "disagree": 0}, "mean_difference": 0.005, "mean_absolute_difference_as_percent_of_the_mean_size": 19.5, "mean_absolute_difference_in_changes_between_members_as_percent_of_their_mean_size": 21.3}, "HSE06 against r²SCAN+rVV10": {"on_each_member's_sign": {"agree": 4, "disagree": 0}, "on_each_pair's_order": {"agree": 6, "disagree": 0}, "mean_difference": 0.0325, "mean_absolute_difference_as_percent_of_the_mean_size": 10.6, "mean_absolute_difference_in_changes_between_members_as_percent_of_their_mean_size": 8.4}}}]}